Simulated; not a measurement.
{"formula": "BaAg2MgV2O8", "space_group": "P-3", "property": "dielectric response", "method": {"name": "r²SCAN perturbation theory, at 0 K", "program": "dft", "known_error": "In our tests against measurements, in r²SCAN, electronic permittivities under 5, in transition metals' compounds, were typically 10% off (4 crystals), and static ones under 20 were 4% off (85, mostly measured at room temperature)."}, "notes": ["The indices and the reflectance, at normal incidence, hold well below the gap and above the vibrations, and the polarisability is by Clausius and Mossotti's relation. A single permittivity is a mean over directions, and the single index and the reflectance follow from the mean electronic permittivity. The principal indices are listed lowest first, and the birefringence is their spread.", "Tensors have x along a and y in the plane of a and b, and a Born tensor is that of the atom at its site's listed position, with a row for each direction of the field. An element's sites are numbered in the structure's order.", "The listed frequencies are harmonic, at Γ and transverse, with each degenerate set given once. Stability away from Γ wasn't calculated.", "The remaining notes are on the crystal's structure and ground state.", "r²SCAN puts Cu's and Ag's filled d levels too high, so such a compound's gap is typically 0.8 to 1.5 eV too narrow, and can close."], "structure": {"cell": {"a": 5.509, "c": 7.215}, "sites": [["Ag", "2d", "1/3", "2/3", 0.3174], ["Ba", "1a", 0, 0, 0], ["Mg", "1b", 0, 0, 0.5], ["V", "2d", "1/3", "2/3", 0.7489], ["O", "2d", "1/3", "2/3", 0.9815], ["O", "6g", 0.0897, 0.3332, 0.6757]], "relaxed_in": "r²SCAN", "starting_structure": "a calculated one from the Materials Cloud three-dimensional crystals database, as copied in the data set Massive Atomic Diversity"}, "values": {"static_permittivity": 14.6, "electronic_permittivity": 4.21, "ionic_permittivity": 10.4, "refractive_index": 2.05, "principal_refractive_indices": [2.046, 2.046, 2.063], "birefringence": 0.017, "reflectance_below_the_gap": 0.119, "electronic_polarisability_Å3_per_formula_unit": 23.4, "static_permittivity_tensor": [[16.7, 0, 0], [0, 16.7, 0], [0, 0, 10.4]], "electronic_permittivity_tensor": [[4.19, 0, 0], [0, 4.19, 0], [0, 0, 4.26]], "born_charges_e": [{"site": "Ag", "mean": 1.24, "tensor": [[1.25, -0.16, 0], [0.16, 1.25, 0], [0, 0, 1.22]]}, {"site": "Ba", "mean": 2.76, "tensor": [[2.85, 0.13, 0], [-0.13, 2.85, 0], [0, 0, 2.59]]}, {"site": "Mg", "mean": 2.78, "tensor": [[2.8, 0.43, 0], [-0.43, 2.8, 0], [0, 0, 2.74]]}, {"site": "V", "mean": 3.7, "tensor": [[3.69, 0.31, 0], [-0.31, 3.69, 0], [0, 0, 3.7]]}, {"site": "O1", "mean": -1.66, "tensor": [[-0.96, 0.03, 0], [-0.03, -0.96, 0], [0, 0, -3.06]]}, {"site": "O2", "mean": -2.02, "tensor": [[-1.54, -0.72, -0.23], [-0.41, -3.0, -0.49], [-0.15, -0.54, -1.51]]}], "infrared_active_frequencies_cm-1": [51, 85, 100, 132, 155, 268, 283, 323, 349, 397, 409, 782, 822, 875], "permittivity_that_each_adds": [5.3, 0.2, 0.15, 1.19, 0.81, 0.02, 0.9, 0.01, 0.36, 0.37, 0.17, 0.67, 0.16, 0.09], "other_optical_frequencies_cm-1": [66, 68, 136, 168, 181, 270, 357, 368, 397, 762, 854, 877], "highest_polar_longitudinal_frequency_cm-1": 930}, "ground_state": {"method": "r²SCAN", "program": "dft", "energy_above_hull_meV_per_atom": 0, "magnetic_order": "none"}, "notes_on_the_results": {"notes": ["Of the 10.4 that the ions add to the mean permittivity, 5.30 comes from the vibration at 51 cm⁻¹ (kinetic energy 60% Ba and 31% O), 1.19 from that at 132 cm⁻¹ (50% Ba, 29% O and 17% V) and 0.90 from that at 283 cm⁻¹ (64% Mg and 35% O). The polar vibrations' mean frequency, weighted by what each adds and taken over inverse squares, is 69 cm⁻¹.", "The lowest optical vibration's kinetic energy is 60% Ba and 31% O, and the highest one's 72% O and 28% V.", "The structure's symmetry forbids piezoelectricity."]}, "run_times": {"this_property": ["r²SCAN DFPT Γ-point phonons, permittivity and Born charges with their ground state (14 atoms, 4×4×4 k-mesh, 4×4×4 k-mesh for the field's response in a reduced basis): 6.3 min on 16 vCPUs (Intel Xeon)."]}}